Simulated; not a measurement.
{"formula": "Rb4K2BiAs", "space_group": "P-6m2", "property": "band gap", "method": {"name": "HSE06, without phonons or spin–orbit coupling, but for the values that name the coupling", "program": "dft", "known_error": "In our tests on 27 semiconductors to which it gave under 1 eV, HSE06 missed the measured gap by 0.2 eV on average."}, "notes": ["The change that spin–orbit coupling makes to the gap is from HSE06 made self-consistent with it.", "The gap with the coupling is the one to compare with measurement.", "In our tests on 16 gaps under 4 eV, HSE06 with the coupling was 0.2 eV narrower than measured on average, and it can be 1 eV narrower in an ionic crystal."], "caution": "Some of these results are doubtful; see the notes after them.", "values": {"band_gap_eV": 0.43, "gap_type": "indirect", "valence_top_at": "M", "conduction_bottom_at": "Γ", "least_direct_gap_eV": 0.52, "least_direct_gap_at": "Γ", "band_gap_with_spin_orbit_eV": 0.11, "gap_type_with_spin_orbit": "direct, or nearly so", "least_direct_gap_with_spin_orbit_eV": 0.11}, "structure": {"cell": {"a": 6.041, "c": 11.082}, "sites": [["Rb", "2g", 0, 0, 0.3403], ["Rb", "2h", "1/3", "2/3", 0.1752], ["K", "1e", "2/3", "1/3", 0], ["K", "1f", "2/3", "1/3", 0.5], ["Bi", "1a", 0, 0, 0], ["As", "1d", "1/3", "2/3", 0.5]], "relaxed_in": "r²SCAN+rVV10", "starting_structure": "a calculated one from the Open Quantum Materials Database"}, "ground_state": {"method": "r²SCAN+rVV10", "program": "dft", "energy_above_hull_meV_per_atom": 12, "band_gap_eV": 0.26, "band_gap_with_spin_orbit_eV": 0.0, "magnetic_order": "none"}, "notes_on_the_results": {"notes": ["In so narrow a gap the coupling may have inverted the bands, which this calculation doesn't check.", "The remaining notes are on the crystal's structure and ground state.", "Spin–orbit coupling takes the ground state's density of states at the Fermi level from 0.00 to 0.19 per eV per atom."]}, "run_times": {"this_property": ["HSE06 single point with band energies, 6 runs (8 atoms): from 12 s (18 k-points, bands at 3 k-points) to 77 s (75 k-points, bands at 5 k-points) on 16 vCPUs (Intel Xeon), summing to 3.7 min.", "HSE06+SOC single point (8 atoms, 32 k-points): 81 s on 16 vCPUs (Intel Xeon).", "HSE06+SOC single point with band energies, 2 runs (8 atoms, 32 k-points, bands at 3 k-points): 2.3 to 2.4 min each on 16 vCPUs (AMD EPYC).", "Together these used 2.6 vCPU-hours."]}}